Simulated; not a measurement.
{"formula": "TlYP2Se6", "space_group": "P2_1", "property": "band gap", "method": {"name": "HSE06, without phonons or spin–orbit coupling, but for the values that name the coupling", "program": "dft", "known_error": "In our tests on 150 semiconductors to which it gave 1 to 4 eV, HSE06 missed the measured gap by 0.3 eV on average, and was up to about 1 eV too narrow in ionic ones."}, "notes": ["HSE06's band edges were sought on its k-mesh, at points where the ground state's bands lie at or near their edges, and where its own levels pointed to a narrower gap. So a place that symmetry doesn't fix is usually taken from those bands, and is only rough.", "The change that spin–orbit coupling makes to the gap is from HSE06 made self-consistent with it.", "Coordinates of k are in the reciprocal axes of the conventional cell."], "values": {"band_gap_eV": 2.08, "gap_type": "indirect", "valence_top_at": "zone-boundary point k = (0.5, 0, −0.5)", "conduction_bottom_at": "Γ", "least_direct_gap_eV": 2.34, "least_direct_gap_at": "near k = (0.49, 0, 0.4)", "band_gap_with_spin_orbit_eV": 2.05, "least_direct_gap_with_spin_orbit_eV": 2.29}, "structure": {"cell": {"a": 6.766, "b": 7.538, "c": 10.162, "beta": 90.85}, "sites": [["Tl", "2a", 0.1825, 0, 0.4913], ["Y", "2a", 0.2856, 0.7774, 0.9981], ["P", "2a", 0.1868, 0.2864, 0.8225], ["P", "2a", 0.3127, 0.5063, 0.7013], ["Se", "2a", 0.0912, 0.6911, 0.2602], ["Se", "2a", 0.0998, 0.7179, 0.7297], ["Se", "2a", 0.1285, 0.4113, 0.0163], ["Se", "2a", 0.3519, 0.411, 0.5057], ["Se", "2a", 0.4252, 0.0858, 0.8279], ["Se", "2a", 0.4269, 0.0874, 0.1749]], "relaxed_in": "r²SCAN+rVV10", "starting_structure": "a calculated one from the Materials Project"}, "ground_state": {"method": "r²SCAN+rVV10", "program": "dft", "energy_above_hull_meV_per_atom": 0, "band_gap_eV": 1.67, "band_gap_with_spin_orbit_eV": 1.64, "magnetic_order": "none"}, "run_times": {"this_property": ["HSE06 single point with band energies (20 atoms, 24 k-points, bands at 5 k-points): 60 s on 32 vCPUs (AMD EPYC).", "HSE06 single point with band energies (20 atoms, 8 k-points, bands at 2 k-points): 50 s on 16 vCPUs (AMD EPYC).", "HSE06+SOC single point with band energies (20 atoms, 8 k-points, bands at 2 k-points): 3.8 min on 32 vCPUs (AMD EPYC).", "Together these used 2.8 vCPU-hours."]}}